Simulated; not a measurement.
{"formula": "CeRhSi3", "space_group": "I4mm", "property": "magnetic ground state among collinear orders", "method": {"name": "r²SCAN", "program": "dft", "known_error": "On compounds of Ce, Yb and the actinides in our tests, it told rightly whether a magnet has a net moment or is an antiferromagnet in 29 of 41, and gave moments to 30 of 43 that have no magnetic order."}, "notes": ["The moments are spins alone, and a site's is that within a sphere whose radius is about 0.4 of its atom's shortest bond.", "r²SCAN leaves the 4f electron of trivalent Ce at the Fermi level, which can make an insulator a metal. A partly filled 4f shell has several states in r²SCAN, and a calculation can end in one that is up to 0.1 eV per atom above the lowest.", "r²SCAN can give a metal moments that are too large, or that the real one lacks, and can choose the wrong order.", "The moment on Ce is the spin alone, without the orbital moment, which opposes the spin and is usually larger."], "caution": "Some of these results are doubtful; see the notes after them.", "values": {"magnetic_order": "antiferromagnetic", "kind_of_order_is_decided_in_this_method": true, "net_moment_μB_per_formula_unit": 0.0, "site_moments_μB": {"Ce": [0.82, -0.82]}, "list_of_orders": [{"order": "the ground state's order (spins opposed in half of the Ce–Ce pairs at 4.22 Å and half at 5.75 Å)", "energy_meV_per_magnetic_atom": -7.0}, {"order": "spins opposed in half of the Ce–Ce pairs at 4.22 Å and 1/4 at 5.75 Å", "energy_meV_per_magnetic_atom": -1.5}, {"order": "parallel spins", "energy_meV_per_magnetic_atom": 0}, {"order": "spins opposed in none of the Ce–Ce pairs at 4.22 Å and all at 5.75 Å", "energy_meV_per_magnetic_atom": 9.1}, {"order": "spins opposed in all of the Ce–Ce pairs at 4.22 Å and half at 5.75 Å", "energy_meV_per_magnetic_atom": 79}]}, "structure": {"cell": {"a": 4.223, "c": 9.807}, "sites": [["Ce", "2a", 0, 0, 0], ["Rh", "2a", 0, 0, 0.3429], ["Si", "2a", 0, 0, 0.5841], ["Si", "4b", 0, 0.5, 0.2346]], "relaxed_in": "r²SCAN", "starting_structure": "a calculated one from the Materials Project"}, "measured": ["The measured magnetic order of its Ce atoms is antiferromagnetic, a spin-density wave with k = (0.215, 0, 1/2), by neutron diffraction, at low temperature (quoted by Smidman et al., arXiv:1309.7840, 2013).", "The measured ordered moment of its Ce atoms is 0.12 μB, in a spin-density wave, by neutron diffraction (quoted by Smidman et al., arXiv:1309.7840, 2013). In Ce the orbital moment opposes the spin and is often the larger, so the measured moment can't be compared with a calculated spin, and any nearness of the two is chance.", "A real order can be non-collinear, or repeat over a longer distance than any of the few arrangements that are calculated.", "An ordered moment that is measured by neutrons includes the orbital part, and in an antiferromagnet is lowered by zero-point fluctuations of the spins, while a calculated one is the spin within a sphere."], "ground_state": {"method": "r²SCAN", "program": "dft", "energy_above_hull_meV_per_atom": 0}, "notes_on_the_results": {"notes": ["By their coarse meshes of k-points, the list's energies can be several meV off.", "Spins are opposed in half of the Ce–Ce pairs at 4.22 Å and in half at 5.74 Å. The spins form alternating (101) layers, 3.9 Å apart.", "This is the lowest state found from six collinear starts. The list's distances and energies, per Ce, are from rougher runs with fewer k-points, on the structure relaxed from parallel spins. With the two compared states relaxed and with the full k-points, this state lies 6.6 meV per Ce below parallel spins. The list leaves out the state without moments, which lies at +123."]}}